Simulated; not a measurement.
{"film": "amorphous In–Ga oxide (In:Ga = 1:1)", "defect": "an oxygen vacancy", "method": "Plane-wave PAW DFT in VASP 6.6.1, with the potentials In_d, Ga_d_GW, Zn, O and H, at 450 eV, in a periodic amorphous cell of about 72 metal atoms, made self-consistent at the one k-point (¼, ¼, ¼). Each run begins with a rough one in PBEsol, which in a charged cell gives a BRMIX warning, as it starts from neutral atoms. Every run is a single point at a structure that r²SCAN relaxed in our DFT code, in a cell that a learned potential had quenched. A defect's structure is a minimum from a search about one site. It needn't be the lowest there, nor its charge the stable one. The cell has one defect for about 100 O, and a uniform background cancels any charge. Its O are matched to the perfect film's by the least movement, which also names any vacant site, and a distance from the defect is from the nearest of that site and its H. r²SCAN and LAK are meta-GGAs, and HSE06 is a screened hybrid. A shift is a core electron's binding energy, as XPS sees it, less its element's mean in the perfect cell. An initial-state shift has no hole, and is that of the depth of r²SCAN's 1s level, for the metals too. A shift with the hole comes from the cost in total energy of taking an electron from one atom's O 1s, In 3d, Ga 2p or Zn 2p shell and out of the cell, while the valence electrons relax, without spin, and the atoms and the other core electrons are held. That cost less the 1s level's depth is set against its mean over eight O, or two atoms of that metal, drawn at random from the perfect cell, and the difference is added to the initial-state shift. A defect's cell is aligned with the perfect one on the levels of the half of the atoms that lie furthest from the defect. The atoms described are any hydroxyl's O, the nearest metal to any H on metal and, where electrons are trapped, the nearby metal or pair of metals whose spheres gain most s electrons in r²SCAN. Beside an H, those must also match the metals that hold the electrons in our DFT code. If that leaves no O or no metal, the most changed one is added, which is that within 4 Å whose 1s level the defect moves most, up or down. In, Ga and Zn count as bonded to O within 2.65, 2.35 and 2.5 Å, and to H within 2.45, 2.2 and 2.25, and H to O within 1.3.", "film's_making": "The film is modelled by 8 cubic, periodic and stoichiometric cells of 180 atoms, with no surface and no hydrogen of their own. A learned potential cooled each from a melt, at 10 K/ps from 1,900 to 700 K, at no pressure. r²SCAN relaxed the cells to zero pressure, though a cube keeps a shear stress of about 1 GPa, and aged them: it put a vacancy (neutral, and +2) or a proton at each O, or a hydride beside each metal atom, relaxed, undid that and relaxed again, and kept any form that was over 0.04 eV lower with no O–O or metal–metal bond. A wider search can still find lower ones. A sputtered or ALD film isn't made so, and its structure may differ.", "known_errors": "An initial-state shift can have the wrong sign beside a defect: in our first 450 or so defects, r²SCAN's hole added 0.4 to 1.0 eV at a hydroxyl, and took 0.3 to 1.0 eV from a metal with trapped electrons, 0.2 ± 0.1 from a hydride's metal and 0.1 ± 0.2 from an O beside a vacancy. Beside a charged defect that was alone, with no free carriers, the shifts would be roughly 0.2 eV higher for each positive charge and lower for each negative one, which can be 100% of them, and that isn't added. The few drawn atoms leave the zero of the shifts with a hole unsure by about 0.04 eV, or 8% of a shift of 0.5 eV. In five defects' cells, a cutoff of 600 eV or four k-points moved r²SCAN's shifts by at most 0.01 eV, or 2% of their mean size. Between gases, such shifts were within about 5% of those of PySCF with all electrons, though each metal had only two or three gases. No larger cell was tried, and no second code has repeated a film.", "lab_check": "Against hydroxyls' measured O 1s shifts in eight crystalline hydroxides and oxyhydroxides, r²SCAN's were 14% (0.16 eV) off on average, mostly too small, which passes our bar of 25%. LAK's and HSE06's were 12% off. In amorphous InGaZnO₄, ZnGa₂O₄ and ZnAl₂O₄, seven separations of O 1s from a metal's line, less the same in that metal's own oxide, were 92% (0.23 eV) off in r²SCAN, which misses that bar, though the sources themselves scatter by 0.1 to 0.3 eV. The shifts of metal–metal bonds in GaSe and InSe had the right sign and were 33% too small, but are too few for a test. No shift at a vacancy or a hydride was checked.", "series": "XPS shifts: oxygen vacancies in amorphous In–Ga oxide (In:Ga = 1:1)", "cell": {"name": "cell 4, site 163", "atoms_with_no_defect": "In36 Ga36 O108", "side_Å": 13.31, "film's_density_g/cm³": 6.02}, "charge": "0", "metals_about_the_vacant_site_in_the_perfect_film": "In3", "atoms_within_4_Å_of_the_defect_or_described_below,_by_their_numbers_in_this_cell,_xyz_in_Å": "the vacant site: 0.00 0.00 0.00; In 4: -0.92 -1.49 0.08; In 2: -0.23 0.97 1.70; In 3: -0.40 1.36 -1.39; O 99: 1.93 0.56 1.53; O 122: -1.49 2.18 0.35; O 123: 0.36 -2.35 -1.37; O 156: 1.26 0.42 -2.48; O 157: -2.88 -0.90 0.65; Ga 58: 1.41 -1.39 -2.53; O 142: -1.33 -0.36 2.94; O 136: -2.40 0.95 -2.02; O 172: -0.48 -2.85 1.57; In 23: 3.13 -1.08 1.34; In 30: -3.50 0.95 -0.02; O 160: 0.76 2.65 2.40; O 72: 2.26 2.92 -0.17; Ga 55: 2.41 2.36 1.55; O 82: 2.42 -2.85 0.73; O 89: -0.20 2.93 -2.70", "atoms": [{"line": "O 1s of atom 99", "is": "the most changed O within 4 Å", "neighbours_(and_how_many_O_each_metal_has)": "Ga at 1.87 Å (4 O), In at 2.04 Å (4 O), In at 2.20 Å (4 O)", "from_the_defect_Å": 2.53, "in_the_perfect_film": "Ga at 1.84 Å (4 O), In at 2.02 Å (4 O), In at 2.25 Å (5 O)", "moved_from_there_Å": 0.36, "initial-state_shift_in_r²SCAN_eV": -0.15, "of_which_the_change_from_the_perfect_film_eV": 0.31, "shift_with_the_hole_eV": {"r²SCAN": -0.3, "LAK": -0.31, "HSE06": -0.3}}, {"line": "In 3d of atom 4", "is": "a metal with a share of the trapped electrons", "neighbours": "O at 2.06, 2.12, 2.12 and 2.42 Å; nearest metal In at 3.03 Å", "from_the_defect_Å": 1.76, "in_the_perfect_film": "O at 2.05, 2.05, 2.08, 2.10 and 2.22 Å; nearest metal Ga at 3.00 Å", "moved_from_there_Å": 0.31, "s_electrons_gained_in_r²SCAN": 0.09, "initial-state_shift_in_r²SCAN_eV": 0.32, "of_which_the_change_from_the_perfect_film_eV": 0.66, "shift_with_the_hole_eV": {"r²SCAN": -0.3, "LAK": -0.32, "HSE06": -0.34}}, {"line": "In 3d of atom 2", "is": "a metal with a share of the trapped electrons", "neighbours": "O at 2.07, 2.13, 2.20 and 2.22 Å; nearest metal Ga at 2.99 Å", "from_the_defect_Å": 1.97, "in_the_perfect_film": "O at 2.06, 2.09, 2.11, 2.25 and 2.29 Å; nearest metal Ga at 2.98 Å", "moved_from_there_Å": 0.13, "s_electrons_gained_in_r²SCAN": 0.05, "initial-state_shift_in_r²SCAN_eV": 0.68, "of_which_the_change_from_the_perfect_film_eV": 0.43, "shift_with_the_hole_eV": {"r²SCAN": 0.19, "LAK": 0.18, "HSE06": 0.18}}], "other_atoms_within_4_Å": {"columns": "the atom (and its neighbours), its distance from the defect in Å, its initial-state shift in r²SCAN, and the change in that from the perfect film, in eV", "rows": ["In 3 (4 O, was 5 O) 1.98 0.51 0.50", "O 122 (In4) 2.67 0.23 0.30", "O 123 (InGa2) 2.75 0.51 0.13", "O 156 (InGa2) 2.81 0.62 0.28", "O 157 (In3Ga) 3.08 0.03 -0.02", "Ga 58 (4 O) 3.22 0.31 0.06", "O 142 (InGa2) 3.25 0.52 -0.03", "O 136 (In4) 3.28 0.13 0.07", "O 172 (In2Ga) 3.29 -0.38 0.04", "In 23 (4 O) 3.57 -0.40 0.09", "In 30 (6 O) 3.63 -0.31 0.05", "O 160 (InGa2) 3.66 -0.06 0.05", "O 72 (Ga2) 3.69 -0.38 -0.07", "Ga 55 (4 O) 3.72 -0.07 0.10", "O 82 (In2) 3.81 -1.04 0.06", "O 89 (InGa2) 3.99 -0.27 -0.10"]}, "initial-state_shifts_in_r²SCAN_of_the_cell's_107_O": {"mean_change_from_the_perfect_film_of_the_12_within_4_Å_eV": 0.09, "greatest_eV": {"here": 0.92, "at_the_same_sites_in_the_perfect_film": 0.99}, "number_over_+0.8_eV": {"here": 2, "at_the_same_sites_in_the_perfect_film": 1}}, "mean_seconds_for_one_hole_on_16_vCPUs,_with_the_last_two_starting_from_r²SCAN's_orbitals": {"the start in PBEsol": 252, "r²SCAN": 396, "LAK": 451, "HSE06": 2562}, "run_times": ["r²SCAN ground state, with core levels and field gradients, in VASP, 2 runs (179 to 180 atoms): 642 to 800 s each on 16 vCPUs (AMD EPYC, Intel Xeon).", "single points with a core hole in r²SCAN, then LAK, then HSE06, in VASP, 3 runs (179 atoms): 2,684 to 4,517 s each on 16 vCPUs (AMD EPYC, Intel Xeon).", "LAK ground state, with core levels and field gradients, in VASP (179 atoms): 1,113 s on 16 vCPUs (AMD EPYC).", "HSE06 ground state, with core levels and field gradients, in VASP (179 atoms): 2,236 s on 16 vCPUs (Intel Xeon)."]}